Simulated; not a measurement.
{"formula": "HfPdSi", "space_group": "P-62m", "property": "Bader charges", "method": {"name": "r²SCAN, with Bader's analysis of the density", "program": "our DFT code", "known_error": "In our tests on over 100 crystals, our DFT code's and VASP's mean charges of an element differed by 0.01 e in the median, and by about 0.3 e at most, in perchlorates, where our DFT code's match a calculation with all the electrons."}, "notes": ["Sites are numbered by element in the order of the structure's list, and are given only where an element's atoms differ by 0.05 e or more.", "A Bader charge is not an oxidation state: in a salt it's usually smaller, and in an alloy it also counts how the atoms share the space.", "Our own script averages the atoms' charges, and gives any maximum of the density on a bond between two like atoms of a non-metal or metalloid to those atoms.", "Electrons between the atoms, as in an electride, count as an atom's unless the density has a maximum there.", "The values leave out spin–orbit coupling."], "values": {"mean_charges_e": {"Hf": 1.67, "Pd": -0.96, "Si": -0.71}, "charges_of_unlike_sites_e": {"Si1": -0.3, "Si2": -0.91}, "mean_basin_volumes_Å3": {"Hf": 13.5, "Pd": 18.3, "Si": 16.5}}, "structure": {"cell": {"a": 6.587, "c": 3.856}, "sites": [["Hf", "3f", 0.415, 0, 0], ["Pd", "3g", 0.7444, 0, 0.5], ["Si", "1a", 0, 0, 0], ["Si", "2d", "1/3", "2/3", 0.5]], "relaxed_in": "r²SCAN", "starting_structure": "a calculated one from the Open Quantum Materials Database"}, "ground_state": {"method": "r²SCAN", "program": "our DFT code", "energy_above_hull_meV_per_atom": 50, "magnetic_order": "none"}, "notes_on_the_results": {"notes": ["The remaining notes are on the crystal's structure and ground state.", "The crystal lies 50 meV per atom above another structure of this formula, a measured one (COD 1522279) in space group Pnma."]}, "run_times": {"this_property": ["Our DFT code, r²SCAN single point with Bader charges (9 atoms, 832 k-points): 69 s on 4 vCPUs (Intel Xeon)."]}}